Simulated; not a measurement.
{"pair": "Mn–La", "atomic_numbers": [25, 57], "series": ["Short-range repulsion between Mn and another atom", "Short-range repulsion between La and another atom"], "about": "The energy of two neutral atoms as they're pushed together, over that of the separate atoms in the same method. It sets how an ion scatters and slows in plasma etching, sputtering and implantation. Each value is that of the lowest electronic state found with the nuclei at rest. A real collision can be too fast to stay in that state, and can eject electrons, and in a solid the neighbours change the last few eV.", "method": "All-electron calculations in PySCF, spin-unrestricted, with scalar relativity (spin-free X2C), Gaussian nuclei, density fitting and no spin–orbit coupling. The basis is Dyall's uncontracted all-electron triple-zeta one, to which we added even-tempered diffuse functions, and d and f functions in its gaps. It has no counterpoise correction. Of the functionals, r²SCAN is the main one, and only ωB97M-V has a term for dispersion.", "search": "At each distance r²SCAN searched the spins and the numbers of filled σ, π, δ and φ orbitals, in the like double-zeta basis, with real orbitals and the symmetry C2v. It moved one electron at a time, tried the neighbouring distances' configurations and orbitals, and tried opposite spins on the two atoms. The other methods ranked up to twelve of its configurations within 2 eV of its lowest, in that basis. Its own lowest few and each of theirs were then run in the triple-zeta basis, where each method gives its lowest. They all start from r²SCAN's orbitals, so they can miss a state that it puts higher or lacks, as where Hartree–Fock would part the two spins further, or slide into another of the same symmetry. No solution's stability was tested, so one may be a saddle point, and too high. For each free atom, up to eight within 2 eV were run in every method. A d-block atom was also run from every high-spin filling of its s and d orbitals, and of their hybrids. Under about 100 eV, Hartree–Fock then made a like search of its own for the pair, and gives the lower of its two results. MP2 and CCSD(T) weren't run on that search's states.", "correlated_methods": "CCSD(T) is unrestricted MP2 in the triple-zeta basis, plus the difference between CCSD(T) and MP2 in the double-zeta one, without its highest empty orbitals. For the pair it's the lowest over the configurations that are lowest in r²SCAN, ωB97M-V or MP2. A run with an amplitude over 0.6 has broken down, and isn't counted, for the pair or for an atom. CCSD(T) also needs the same Hartree–Fock determinant in both bases. So under 100 eV it isn't given where a jump in the difference between their MP2 correlation energies suggests otherwise, as at about 0.2% of points. MP2 and CCSD(T) correlate the outer 36 of the 82 electrons, and are given only at distances where a gap still lies between those and the rest. In MP2 tests of four heavy pairs that freeze shallow shells, that raised the repulsion by up to 4% at 20 to 110 eV, and by up to 16% at a few eV.", "formulas": "ZBL, Kr–C and Molière aren't calculations of this pair. They're the general screened Coulomb formulas that simulators of sputtering and implantation use, with the last two on Firsov's screening length, as in SDTrimSP's manual (Mutzke et al., report IPP 2019-02).", "numerical_checks": "A sample of 89 pairs was searched again, about twice as widely. Atoms with open d shells are the hardest to search, and there is one such atom in 39 of those pairs, and two in 14. Of the sample's 1845 distances, the second search was over 0.05 eV lower at 5 (at worst by 0.08 eV, for Mg–La at 2.2 Å, or 4% of its energy of 2.11 eV), and the first at 4 (at worst by 0.12 eV, for Br–Zr at 2 Å, or 7.1% of its energy of -1.67 eV). At 24 test geometries of 12 pairs, a much finer grid, exact integrals on the same density, and dropping fewer nearly dependent functions each moved r²SCAN's repulsion by at most 0.004 eV, and at most 0.7%.", "lab_check": "This sort of pair hasn't been checked against measurements, which we have only for pairs of noble gases. Pairs of noble gases missed our check against 26 curves of 14 pairs, which were fitted to the scattering of fast beams between 1954 and 1974, and mostly come from one review (Leonas, Sov. Phys. Usp. 15, 266 (1973)). At the middles of those curves, from 0.4 to 78 eV, r²SCAN's closest approach is off by a mean 5.4% (the mark was 5%, the signed mean is +3.7% and the worst 13%), CCSD(T)'s by 5.4% and the ZBL formula's by 9.7%. In its changes between pairs, of a mean 0.61 Å, r²SCAN is off by 21% (the mark was a third), with the right sign in 219 of the 222 over 0.1 Å.", "doubts": ["CCSD(T) puts the free La atom's configuration that is lowest in r²SCAN 0.5 eV over another. So the two methods' curves end in unlike atoms, and r²SCAN's last few eV are less sure, as are the formulas' errors against them.", "Some of these results are doubtful; see the notes after them."], "free_atoms_in_r²SCAN": {"Mn": {"spin": 5, "highest_filled_level_eV": -4.55}, "La": {"spin": 3, "highest_filled_level_eV": -2.94, "spin_in_other_methods": {"LDA": 1, "PBE0": 1, "MP2": 1, "CCSD(T)": 1}}}, "energies_eV": [{"distance_Å": 0.3, "r²SCAN": 8665.8, "LDA": 8642.8, "PBE0": 8661.4, "ωB97M-V": 8666.1, "Hartree–Fock": 8681.1, "ZBL": 8996.9, "Kr–C": 8607.8, "Molière": 9076.6}, {"distance_Å": 0.35, "r²SCAN": 5836.1, "LDA": 5815.0, "PBE0": 5833.1, "ωB97M-V": 5837.5, "Hartree–Fock": 5855.2, "ZBL": 6046.1, "Kr–C": 5783.4, "Molière": 6371.5}, {"distance_Å": 0.4, "r²SCAN": 4087.9, "LDA": 4070.4, "PBE0": 4086.3, "ωB97M-V": 4090.1, "Hartree–Fock": 4107.3, "MP2": 4097.4, "CCSD(T)": 4099.6, "ZBL": 4204.2, "Kr–C": 4011.1, "Molière": 4614.0}, {"distance_Å": 0.45, "r²SCAN": 2906.6, "LDA": 2892.5, "PBE0": 2905.9, "ωB97M-V": 2909.3, "Hartree–Fock": 2923.7, "MP2": 2915.6, "CCSD(T)": 2917.2, "ZBL": 3004.5, "Kr–C": 2853.9, "Molière": 3416.3}, {"distance_Å": 0.5, "r²SCAN": 2070.7, "LDA": 2058.9, "PBE0": 2070.0, "ωB97M-V": 2073.0, "Hartree–Fock": 2085.5, "MP2": 2077.8, "CCSD(T)": 2079.4, "ZBL": 2195.5, "Kr–C": 2074.2, "Molière": 2571.3}, {"distance_Å": 0.6, "r²SCAN": 1112.6, "LDA": 1103.7, "PBE0": 1112.6, "ωB97M-V": 1115.0, "Hartree–Fock": 1126.4, "MP2": 1117.7, "CCSD(T)": 1119.9, "ZBL": 1235.2, "Kr–C": 1153.0, "Molière": 1507.8}, {"distance_Å": 0.7, "r²SCAN": 646.6, "LDA": 638.7, "PBE0": 647.4, "ωB97M-V": 649.0, "Hartree–Fock": 663.2, "MP2": 650.3, "CCSD(T)": 653.9, "ZBL": 732.4, "Kr–C": 675.6, "Molière": 912.7}, {"distance_Å": 0.8, "r²SCAN": 386.9, "LDA": 380.2, "PBE0": 387.9, "ωB97M-V": 389.3, "Hartree–Fock": 403.8, "MP2": 389.2, "CCSD(T)": 393.4, "ZBL": 451.4, "Kr–C": 411.5, "Molière": 564.7}, {"distance_Å": 0.9, "r²SCAN": 229.2, "LDA": 223.4, "PBE0": 230.4, "ωB97M-V": 231.4, "Hartree–Fock": 245.4, "MP2": 230.0, "CCSD(T)": 234.8, "ZBL": 286.8, "Kr–C": 258.0, "Molière": 355.1}, {"distance_Å": 1.0, "r²SCAN": 136.2, "LDA": 131.1, "PBE0": 137.6, "ωB97M-V": 138.4, "Hartree–Fock": 152.1, "MP2": 135.8, "CCSD(T)": 141.0, "ZBL": 186.9, "Kr–C": 165.3, "Molière": 226.2}, {"distance_Å": 1.1, "r²SCAN": 81.78, "LDA": 77.15, "PBE0": 83.21, "ωB97M-V": 83.83, "Hartree–Fock": 97.19, "MP2": 80.67, "CCSD(T)": 86.0, "ZBL": 124.4, "Kr–C": 107.7, "Molière": 145.5}, {"distance_Å": 1.2, "r²SCAN": 49.16, "LDA": 44.85, "PBE0": 50.51, "ωB97M-V": 50.98, "Hartree–Fock": 63.87, "MP2": 47.32, "CCSD(T)": 52.78, "ZBL": 84.47, "Kr–C": 71.03, "Molière": 94.38}, {"distance_Å": 1.3, "r²SCAN": 29.16, "LDA": 25.12, "PBE0": 30.46, "ωB97M-V": 30.86, "Hartree–Fock": 43.01, "MP2": 26.32, "CCSD(T)": 32.29, "ZBL": 58.34, "Kr–C": 47.32, "Molière": 61.65}, {"distance_Å": 1.4, "r²SCAN": 16.75, "LDA": 12.94, "PBE0": 18.05, "ωB97M-V": 18.41, "Hartree–Fock": 29.69, "MP2": 12.58, "CCSD(T)": 19.43, "ZBL": 40.94, "Kr–C": 31.77, "Molière": 40.51}, {"distance_Å": 1.5, "r²SCAN": 9.099, "LDA": 5.462, "PBE0": 10.4, "ωB97M-V": 10.76, "Hartree–Fock": 21.31, "MP2": 3.356, "CCSD(T)": 11.35, "ZBL": 29.15, "Kr–C": 21.47, "Molière": 26.76}, {"distance_Å": 1.6, "r²SCAN": 4.372, "LDA": 1.049, "PBE0": 5.592, "ωB97M-V": 6.097, "Hartree–Fock": 15.44, "MP2": -2.787, "CCSD(T)": 6.471, "ZBL": 21.04, "Kr–C": 14.58, "Molière": 17.75}, {"distance_Å": 1.8, "r²SCAN": -0.12, "LDA": -2.88, "PBE0": 1.166, "ωB97M-V": 1.714, "Hartree–Fock": 8.78, "MP2": -3.58, "CCSD(T)": 2.182, "ZBL": 11.35, "Kr–C": 6.816, "Molière": 7.901}, {"distance_Å": 2.0, "r²SCAN": -1.196, "LDA": -3.634, "PBE0": -0.274, "ωB97M-V": 0.306, "Hartree–Fock": 5.144, "MP2": -2.046, "CCSD(T)": 0.565, "ZBL": 6.368, "Kr–C": 3.229, "Molière": 3.561}], "closest_approach": {"about": "The turning point of a head-on collision with that energy in the centre-of-mass frame, by interpolating each method's energies.", "values": [{"energy_eV": 1, "distance_Å": {"r²SCAN": 1.719, "LDA": 1.602, "PBE0": 1.814, "ωB97M-V": 1.87, "MP2": 1.527, "CCSD(T)": 1.921, "ZBL": 2.713, "Kr–C": 2.319, "Molière": 2.324}, "formulas'_errors_in_%_of_r²SCAN's_distance": {"ZBL": 57.8, "Kr–C": 34.9, "Molière": 35.2}, "of_the_methods_but_Hartree–Fock": {"spread_in_%_of_r²SCAN's_distance": 22.9, "against_ZBL": "all stop the atoms closer together"}}, {"energy_eV": 3, "distance_Å": {"r²SCAN": 1.64, "LDA": 1.548, "PBE0": 1.691, "ωB97M-V": 1.717, "MP2": 1.504, "CCSD(T)": 1.744, "ZBL": 2.278, "Kr–C": 2.02, "Molière": 2.043}, "formulas'_errors_in_%_of_r²SCAN's_distance": {"ZBL": 38.9, "Kr–C": 23.2, "Molière": 24.6}, "of_the_methods_but_Hartree–Fock": {"spread_in_%_of_r²SCAN's_distance": 14.6, "against_ZBL": "all stop the atoms closer together"}}, {"energy_eV": 10, "distance_Å": {"r²SCAN": 1.485, "LDA": 1.434, "PBE0": 1.507, "ωB97M-V": 1.513, "Hartree–Fock": 1.752, "MP2": 1.424, "CCSD(T)": 1.523, "ZBL": 1.843, "Kr–C": 1.699, "Molière": 1.741}, "formulas'_errors_in_%_of_r²SCAN's_distance": {"ZBL": 24.1, "Kr–C": 14.4, "Molière": 17.2}, "of_the_methods_but_Hartree–Fock": {"spread_in_%_of_r²SCAN's_distance": 6.6, "against_ZBL": "all stop the atoms closer together"}}, {"energy_eV": 30, "distance_Å": {"r²SCAN": 1.295, "LDA": 1.27, "PBE0": 1.303, "ωB97M-V": 1.306, "Hartree–Fock": 1.397, "MP2": 1.279, "CCSD(T)": 1.315, "ZBL": 1.491, "Kr–C": 1.415, "Molière": 1.472}, "formulas'_errors_in_%_of_r²SCAN's_distance": {"ZBL": 15.2, "Kr–C": 9.3, "Molière": 13.7}, "of_the_methods_but_Hartree–Fock": {"spread_in_%_of_r²SCAN's_distance": 3.4, "against_ZBL": "all stop the atoms closer together"}}, {"energy_eV": 100, "distance_Å": {"r²SCAN": 1.06, "LDA": 1.051, "PBE0": 1.063, "ωB97M-V": 1.065, "Hartree–Fock": 1.093, "MP2": 1.059, "CCSD(T)": 1.069, "ZBL": 1.156, "Kr–C": 1.118, "Molière": 1.187}, "formulas'_errors_in_%_of_r²SCAN's_distance": {"ZBL": 9.0, "Kr–C": 5.4, "Molière": 11.9}, "of_the_methods_but_Hartree–Fock": {"spread_in_%_of_r²SCAN's_distance": 1.7, "against_ZBL": "all stop the atoms closer together"}}, {"energy_eV": 300, "distance_Å": {"r²SCAN": 0.849, "LDA": 0.845, "PBE0": 0.849, "ωB97M-V": 0.85, "Hartree–Fock": 0.859, "MP2": 0.85, "CCSD(T)": 0.853, "ZBL": 0.89, "Kr–C": 0.867, "Molière": 0.937}, "formulas'_errors_in_%_of_r²SCAN's_distance": {"ZBL": 4.9, "Kr–C": 2.2, "Molière": 10.4}, "of_the_methods_but_Hartree–Fock": {"spread_in_%_of_r²SCAN's_distance": 0.9, "against_ZBL": "all stop the atoms closer together"}}, {"energy_eV": 1000, "distance_Å": {"r²SCAN": 0.619, "LDA": 0.617, "PBE0": 0.619, "ωB97M-V": 0.619, "Hartree–Fock": 0.621, "MP2": 0.62, "CCSD(T)": 0.62, "ZBL": 0.639, "Kr–C": 0.626, "Molière": 0.681}, "formulas'_errors_in_%_of_r²SCAN's_distance": {"ZBL": 3.3, "Kr–C": 1.1, "Molière": 10.1}, "of_the_methods_but_Hartree–Fock": {"spread_in_%_of_r²SCAN's_distance": 0.5, "against_ZBL": "all stop the atoms closer together"}}, {"energy_eV": 3000, "distance_Å": {"r²SCAN": 0.4453, "LDA": 0.4446, "PBE0": 0.4453, "ωB97M-V": 0.4455, "Hartree–Fock": 0.4462, "MP2": 0.4458, "CCSD(T)": 0.4459, "ZBL": 0.4502, "Kr–C": 0.4425, "Molière": 0.4726}, "formulas'_errors_in_%_of_r²SCAN's_distance": {"ZBL": 1.1, "Kr–C": -0.6, "Molière": 6.1}, "of_the_methods_but_Hartree–Fock": {"spread_in_%_of_r²SCAN's_distance": 0.3, "against_ZBL": "all stop the atoms closer together"}}]}, "momentum_transfer_cross_section": {"about": "The classical scattering integral of 1 − cos θ over the impact area, at that energy in the centre-of-mass frame, by our own quadrature. A calculated curve counts only where it's positive, so the pair's attraction is left out. The nuclear stopping is the energy that the moving atom loses to one at rest, integrated over the impact area, and so is that area times half its loss in a head-on collision. It's for the elements' mean masses, and leaves out electronic stopping.", "values": [{"energy_eV": 100, "area_Å²": {"r²SCAN": 4.03, "LDA": 3.95, "PBE0": 4.05, "ωB97M-V": 4.05, "MP2": 4.04, "ZBL": 4.89, "Kr–C": 4.54, "Molière": 5.04}, "formulas'_errors_in_%_of_r²SCAN's_area": {"ZBL": 21.4, "Kr–C": 12.6, "Molière": 25.1}, "nuclear_stopping": {"Mn on La": {"energy_in_the_laboratory_eV": 140, "eV_Å²": {"r²SCAN": 228.0, "ZBL": 277.0}}, "La on Mn": {"energy_in_the_laboratory_eV": 353, "eV_Å²": {"r²SCAN": 577.0, "ZBL": 701.0}}}}, {"energy_eV": 300, "area_Å²": {"r²SCAN": 2.65, "LDA": 2.62, "PBE0": 2.65, "ωB97M-V": 2.65, "MP2": 2.66, "ZBL": 2.97, "Kr–C": 2.82, "Molière": 3.25}, "formulas'_errors_in_%_of_r²SCAN's_area": {"ZBL": 12.3, "Kr–C": 6.4, "Molière": 22.7}, "nuclear_stopping": {"Mn on La": {"energy_in_the_laboratory_eV": 419, "eV_Å²": {"r²SCAN": 450.0, "ZBL": 505.0}}, "La on Mn": {"energy_in_the_laboratory_eV": 1059, "eV_Å²": {"r²SCAN": 1140.0, "ZBL": 1280.0}}}}, {"energy_eV": 1000, "area_Å²": {"r²SCAN": 1.49, "LDA": 1.48, "PBE0": 1.49, "ωB97M-V": 1.49, "MP2": 1.5, "ZBL": 1.59, "Kr–C": 1.52, "Molière": 1.81}, "formulas'_errors_in_%_of_r²SCAN's_area": {"ZBL": 6.8, "Kr–C": 2.1, "Molière": 21.1}, "nuclear_stopping": {"Mn on La": {"energy_in_the_laboratory_eV": 1396, "eV_Å²": {"r²SCAN": 846.0, "ZBL": 903.0}}, "La on Mn": {"energy_in_the_laboratory_eV": 3528, "eV_Å²": {"r²SCAN": 2140.0, "ZBL": 2280.0}}}}, {"energy_eV": 3000, "area_Å²": {"r²SCAN": 0.793, "LDA": 0.79, "PBE0": 0.792, "ωB97M-V": 0.793, "MP2": 0.795, "ZBL": 0.825, "Kr–C": 0.794, "Molière": 0.929}, "formulas'_errors_in_%_of_r²SCAN's_area": {"ZBL": 4.0, "Kr–C": 0.2, "Molière": 17.2}, "nuclear_stopping": {"Mn on La": {"energy_in_the_laboratory_eV": 4187, "eV_Å²": {"r²SCAN": 1350.0, "ZBL": 1400.0}}, "La on Mn": {"energy_in_the_laboratory_eV": 10585, "eV_Å²": {"r²SCAN": 3410.0, "ZBL": 3550.0}}}}]}, "electronic_states": {"about": "In r²SCAN. The screening is the energy as a share of the bare nuclei's repulsion. The spin is the excess of electrons with one spin over those with the other, or 2S. Where S² is well over S(S + 1), the determinant mixes several spin states, and its spin needn't be the true ground state's. Other methods' spins are given where their lowest configuration's differs. A dipole is positive if the second atom's end is. The next configuration's energy is over the lowest's, and is given only where one that was run lies within 1 eV. It has to differ in its numbers of σ, π, δ or φ electrons, or of doubly filled orbitals.", "values": [{"distance_Å": 0.3, "screening": 0.127, "electrons": "32 σ, 32 π, 14 δ, 4 φ", "spin": 2, "S²": 2.01, "highest_filled_level_eV": -4.07, "dipole_D": 2.69, "next_configuration_eV": 0.77, "starts_tried": 20}, {"distance_Å": 0.35, "screening": 0.0995, "electrons": "32 σ, 34 π, 12 δ, 4 φ", "spin": 2, "S²": 2.0, "highest_filled_level_eV": -5.92, "dipole_D": 1.07, "starts_tried": 22}, {"distance_Å": 0.4, "screening": 0.0797, "electrons": "32 σ, 36 π, 12 δ, 2 φ", "spin": 0, "S²": 1.0, "highest_filled_level_eV": -6.51, "dipole_D": 0.26, "spin_in_other_methods": {"LDA": 2, "PBE0": 2, "Hartree–Fock": 2, "MP2": 2, "CCSD(T)": 2}, "next_configuration_eV": 0.99, "starts_tried": 24}, {"distance_Å": 0.45, "screening": 0.0637, "electrons": "32 σ, 36 π, 12 δ, 2 φ", "spin": 0, "S²": 1.0, "highest_filled_level_eV": -2.1, "dipole_D": 0.13, "spin_in_other_methods": {"Hartree–Fock": 2, "MP2": 2, "CCSD(T)": 2}, "next_configuration_eV": 0.62, "starts_tried": 24}, {"distance_Å": 0.5, "screening": 0.0505, "electrons": "32 σ, 36 π, 13 δ, 1 φ", "spin": 2, "S²": 2.01, "highest_filled_level_eV": -2.21, "dipole_D": -0.46, "next_configuration_eV": 0.91, "starts_tried": 23}, {"distance_Å": 0.6, "screening": 0.0325, "electrons": "33 σ, 36 π, 13 δ", "spin": 2, "S²": 2.01, "highest_filled_level_eV": -2.81, "dipole_D": 0.83, "next_configuration_eV": 0.76, "starts_tried": 23}, {"distance_Å": 0.7, "screening": 0.0221, "electrons": "34 σ, 36 π, 12 δ", "spin": 0, "S²": 0.0, "highest_filled_level_eV": -2.57, "dipole_D": -0.21, "starts_tried": 14}, {"distance_Å": 0.8, "screening": 0.0151, "electrons": "34 σ, 36 π, 12 δ", "spin": 0, "S²": 0.0, "highest_filled_level_eV": -3.75, "dipole_D": 1.6, "starts_tried": 6}, {"distance_Å": 0.9, "screening": 0.0101, "electrons": "34 σ, 36 π, 12 δ", "spin": 0, "S²": 0.0, "highest_filled_level_eV": -3.6, "dipole_D": 2.61, "starts_tried": 6}, {"distance_Å": 1.0, "screening": 0.00664, "electrons": "34 σ, 36 π, 12 δ", "spin": 0, "S²": 0.0, "highest_filled_level_eV": -3.48, "dipole_D": 1.59, "starts_tried": 6}, {"distance_Å": 1.1, "screening": 0.00438, "electrons": "34 σ, 36 π, 12 δ", "spin": 0, "S²": 0.0, "highest_filled_level_eV": -3.94, "dipole_D": 0.53, "starts_tried": 6}, {"distance_Å": 1.2, "screening": 0.00287, "electrons": "34 σ, 36 π, 12 δ", "spin": 0, "S²": 0.0, "highest_filled_level_eV": -3.79, "dipole_D": 0.82, "starts_tried": 37}, {"distance_Å": 1.3, "screening": 0.00185, "electrons": "34 σ, 36 π, 12 δ", "spin": 0, "S²": 0.0, "highest_filled_level_eV": -2.96, "dipole_D": 1.1, "spin_in_other_methods": {"Hartree–Fock": 2}, "starts_tried": 43}, {"distance_Å": 1.4, "screening": 0.00114, "electrons": "34 σ, 36 π, 12 δ", "spin": 0, "S²": 0.0, "highest_filled_level_eV": -2.47, "dipole_D": 1.19, "spin_in_other_methods": {"Hartree–Fock": 2}, "next_configuration_eV": 0.92, "starts_tried": 43}, {"distance_Å": 1.5, "screening": 0.000665, "electrons": "34 σ, 36 π, 12 δ", "spin": 0, "S²": 0.0, "highest_filled_level_eV": -2.15, "dipole_D": 1.3, "spin_in_other_methods": {"Hartree–Fock": 2}, "next_configuration_eV": 0.33, "starts_tried": 45}, {"distance_Å": 1.6, "screening": 0.000341, "electrons": "35 σ, 36 π, 11 δ", "spin": 2, "S²": 2.01, "highest_filled_level_eV": -2.8, "dipole_D": 4.02, "spin_in_other_methods": {"LDA": 0, "MP2": 0, "CCSD(T)": 0}, "next_configuration_eV": 0.17, "starts_tried": 46}, {"distance_Å": 1.8, "screening": -1.06e-05, "electrons": "35 σ, 36 π, 11 δ", "spin": 2, "S²": 2.06, "highest_filled_level_eV": -2.97, "dipole_D": 4.3, "spin_in_other_methods": {"MP2": 0}, "starts_tried": 47}, {"distance_Å": 2.0, "screening": -0.000117, "electrons": "36 σ, 36 π, 10 δ", "spin": 2, "S²": 2.68, "highest_filled_level_eV": -3.14, "dipole_D": 2.12, "spin_in_other_methods": {"MP2": 0}, "next_configuration_eV": 0.14, "starts_tried": 46}]}, "convergence_with_the_basis": [{"distance_Å": 0.45, "r²SCAN_eV": {"double_zeta": 2966.5, "triple_zeta": 2906.6, "quadruple_zeta": 2895.4}, "triple_over_quadruple_in_%": 0.4}, {"distance_Å": 0.9, "r²SCAN_eV": {"double_zeta": 235.6, "triple_zeta": 229.2, "quadruple_zeta": 228.3}, "triple_over_quadruple_in_%": 0.4}, {"distance_Å": 1.3, "r²SCAN_eV": {"double_zeta": 30.22, "triple_zeta": 29.16, "quadruple_zeta": 28.86}, "triple_over_quadruple_in_%": 1.0}, {"distance_Å": 1.6, "r²SCAN_eV": {"double_zeta": 4.611, "triple_zeta": 4.372, "quadruple_zeta": 4.234}, "triple_over_quadruple_in_%": 3.3}], "against_VASP": {"about": "How close VASP's PAW files can come. These are other runs than those above: r²SCAN without spin and with Fermi smearing of 0.3 eV, for the pair and its atoms, so that both codes treat spin and occupations alike. The values are free energies. VASP had its PBE-made files, a cubic box of 11 Å and the stated cutoff. Its error is against PySCF with all electrons, and includes those of its frozen cores, its overlapping spheres, its cutoff and its box, and that of PySCF's basis. The box's reached 3.5% in tests with Cs, at 3 eV. VASP's error is given as a percentage only where the all-electron repulsion is over 3 eV. A null is a run that didn't converge or finish, as VASP's may not where its spheres overlap far.", "values": [{"distance_Å": 1.0, "all_electrons_eV": 131.7, "VASP_eV": {"Mn and La_s at 400 eV": 137.5, "Mn_pv and La at 400 eV": 116.8, "Mn_sv_GW and La_GW at 900 eV": 137.8}, "error_in_%": {"Mn and La_s at 400 eV": 4.4, "Mn_pv and La at 400 eV": -11.3, "Mn_sv_GW and La_GW at 900 eV": 4.6}}, {"distance_Å": 1.1, "all_electrons_eV": 77.31, "VASP_eV": {"Mn and La_s at 400 eV": 94.38, "Mn_pv and La at 400 eV": 77.13, "Mn_sv_GW and La_GW at 900 eV": 82.47}, "error_in_%": {"Mn and La_s at 400 eV": 22.1, "Mn_pv and La at 400 eV": -0.2, "Mn_sv_GW and La_GW at 900 eV": 6.7}}, {"distance_Å": 1.2, "all_electrons_eV": 44.68, "VASP_eV": {"Mn and La_s at 400 eV": 64.16, "Mn_pv and La at 400 eV": 50.6, "Mn_sv_GW and La_GW at 900 eV": 47.61}, "error_in_%": {"Mn and La_s at 400 eV": 43.6, "Mn_pv and La at 400 eV": 13.3, "Mn_sv_GW and La_GW at 900 eV": 6.6}}, {"distance_Å": 1.3, "all_electrons_eV": 24.63, "VASP_eV": {"Mn and La_s at 400 eV": 42.04, "Mn_pv and La at 400 eV": 31.24, "Mn_sv_GW and La_GW at 900 eV": 26.04}, "error_in_%": {"Mn and La_s at 400 eV": 70.7, "Mn_pv and La at 400 eV": 26.8, "Mn_sv_GW and La_GW at 900 eV": 5.7}}, {"distance_Å": 1.4, "all_electrons_eV": 12.13, "VASP_eV": {"Mn and La_s at 400 eV": 25.75, "Mn_pv and La at 400 eV": 17.05, "Mn_sv_GW and La_GW at 900 eV": 12.71}, "error_in_%": {"Mn and La_s at 400 eV": 112.3, "Mn_pv and La at 400 eV": 40.5, "Mn_sv_GW and La_GW at 900 eV": 4.8}}, {"distance_Å": 1.5, "all_electrons_eV": 4.334, "VASP_eV": {"Mn and La_s at 400 eV": 14.17, "Mn_pv and La at 400 eV": 7.361, "Mn_sv_GW and La_GW at 900 eV": 4.468}, "error_in_%": {"Mn and La_s at 400 eV": 226.9, "Mn_pv and La at 400 eV": 69.8, "Mn_sv_GW and La_GW at 900 eV": 3.1}}, {"distance_Å": 1.6, "all_electrons_eV": -0.406, "VASP_eV": {"Mn and La_s at 400 eV": 6.255, "Mn_pv and La at 400 eV": 1.268, "Mn_sv_GW and La_GW at 900 eV": -0.468}}, {"distance_Å": 1.8, "all_electrons_eV": -4.547, "VASP_eV": {"Mn and La_s at 400 eV": -2.08, "Mn_pv and La at 400 eV": -4.088, "Mn_sv_GW and La_GW at 900 eV": -4.63}}, {"distance_Å": 2.0, "all_electrons_eV": -5.284, "VASP_eV": {"Mn and La_s at 400 eV": -4.678, "Mn_pv and La at 400 eV": -5.133, "Mn_sv_GW and La_GW at 900 eV": -5.301}}, {"distance_Å": 2.2, "all_electrons_eV": -4.917, "VASP_eV": {"Mn and La_s at 400 eV": -4.836, "Mn_pv and La at 400 eV": -4.842, "Mn_sv_GW and La_GW at 900 eV": -4.901}}]}, "notes_on_the_results": {"doubts": ["At 1.8, 2 Å a coupled-cluster amplitude is over 0.25, so one determinant describes the pair poorly, and MP2 and CCSD(T) are less sure there.", "At 1.2, 1.3, 1.4, 1.5, 1.6, 1.8, 2 Å MP2 is over 1.5 eV and over 10% from CCSD(T), so its second order isn't enough there."]}, "run_times": ["a free atom's levels in PySCF, in r²SCAN and then Hartree–Fock, to choose its frozen core, 2 runs (1 atoms): 7 to 38 s each on 16 vCPUs (AMD EPYC).", "all-electron runs of a free atom in PySCF: a search of its configurations in r²SCAN, and then LDA, PBE0, ωB97M-V, Hartree–Fock, MP2 and CCSD(T), 2 runs (1 atoms): 37 to 257 s each on 16 vCPUs (AMD EPYC).", "all-electron runs of the pair at each distance in PySCF: a search of its configurations in r²SCAN, and then LDA, PBE0, ωB97M-V, Hartree–Fock, MP2 and CCSD(T) (2 atoms): 15,747 s on 32 vCPUs (AMD EPYC).", "a search of the pair's configurations, in all-electron Hartree–Fock in PySCF (2 atoms): 6,801 s on 16 vCPUs (Intel Xeon).", "all-electron runs of a free atom in PySCF, from each high-spin filling of its s and d orbitals: r²SCAN, LDA, PBE0, ωB97M-V, Hartree–Fock, MP2 and CCSD(T), 2 runs (1 atoms): 79 to 652 s each on 16 vCPUs (Intel Xeon).", "all-electron r²SCAN single points without spin in PySCF, of the pair and its atoms (2 atoms): 324 s on 16 vCPUs (AMD EPYC)."]}